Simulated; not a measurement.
{"formula": "Pb4ZrTi3O12", "space_group": "I4mm", "property": "orbital make-up of the electronic states", "method": {"name": "r²SCAN, with Löwdin's projections of the states", "program": "our DFT code", "known_error": "In our tests on 61 crystals, our DFT code and VASP agreed within 0.05 eV on a centre and 1 point on a share nine times in ten, but another choice of orbitals often changes a share by 10 to 60% of itself, and typically moves a centre by 0.1 eV, or by 0.3 for an early metal's d and 0.7 for a metal's p."}, "notes": ["Our DFT code projects the states on free atoms' orbitals, made orthogonal by Löwdin's method, and our own script averages over energy, so counts and shares are approximate.", "A shell's centre is the mean energy of the middle 80% of its filled states, over all its element's atoms, and its marks are the means around their 10% and 90% points. Its count includes its share of the bonds, so a formally empty shell has one too.", "What a shell has below the lowest energy that is counted, as in the 2s bands of N, O and F, is left out, so its count can be short.", "Energies are from the valence-band top, and states are counted down to −12 eV, or −17 for Pb 6s. A shell may have gaps between its marks, so its centre is a mean and needn't be a level. Weight in a distant band can pull a mark far out, and the centre too.", "The shares of the highest filled and the lowest empty state are means over any states that are degenerate with them. Those within 0.3 eV can differ, since a flatter band nearby can outweigh that state.", "The rest of the states lies in shells that aren't named, such as most elements' outer s, or in no orbital, as between the atoms. Most metals' empty p shells aren't projected on, so their neighbours' counts and shares take in part of that weight.", "These states are calculated without spin–orbit coupling, which would split Pb 6p.", "The remaining notes are on the crystal's structure and ground state.", "The gap in r²SCAN is typically 20 to 30% too narrow, by our tests."], "values": {"filled_shells": {"Pb 6s": {"electrons_per_atom": 1.8, "centre_eV": -5.62, "lower_mark_eV": -7.5, "upper_mark_eV": -0.9}, "Pb 6p": {"electrons_per_atom": 0.9, "centre_eV": -3.43, "lower_mark_eV": -4.8, "upper_mark_eV": -1.3}, "Zr 4d": {"electrons_per_atom": 1.8, "centre_eV": -3.79, "lower_mark_eV": -6.0, "upper_mark_eV": -1.9}, "Ti 3d": {"electrons_per_atom": 2.0, "centre_eV": -3.47, "lower_mark_eV": -5.1, "upper_mark_eV": -1.8}, "O 2p": {"electrons_per_atom": 4.9, "centre_eV": -2.72, "lower_mark_eV": -4.8, "upper_mark_eV": -1.1}}, "shares_within_0.3_eV_of_the_valence_band_top_percent": {"O 2p": 66, "Pb 6s": 25, "Pb 6p": 6, "Ti 3d": 1, "the rest": 1}, "shares_within_0.3_eV_of_the_conduction_band_bottom_percent": {"Ti 3d": 86, "Zr 4d": 8, "O 2p": 4, "Pb 6p": 2, "the rest": 1}, "shares_of_the_highest_filled_state_percent": {"O 2p": 69, "Pb 6s": 25, "Pb 6p": 5, "the rest": 1}, "shares_of_the_lowest_empty_state_percent": {"Ti 3d": 88, "Zr 4d": 11, "O 2p": 1}}, "structure": {"cell": {"a": 7.869, "c": 8.669}, "sites": [["Pb", "8c", 0.241, 0.241, 0], ["Zr", "2a", 0, 0, 0.2853], ["Ti", "2a", 0, 0, 0.7703], ["Ti", "4b", 0, 0.5, 0.2744], ["O", "2a", 0, 0, 0.0594], ["O", "2a", 0, 0, 0.5675], ["O", "4b", 0, 0.5, 0.0734], ["O", "8d", 0.2482, 0, 0.8185], ["O", "8d", 0.2601, 0, 0.3261]], "relaxed_in": "r²SCAN", "starting_structure": "an ordered model of a disordered alloy, made by putting other elements into a structure from the Materials Project or the Crystallography Open Database and relaxing it with the learned potential PET-OMat"}, "ground_state": {"method": "r²SCAN", "program": "our DFT code", "energy_above_hull_meV_per_atom": 17, "magnetic_order": "none"}, "run_times": {"this_property": ["Our DFT code, r²SCAN single point with density of states (20 atoms, 5×5×5 k-mesh, 10×10×10 k-mesh for the density of states): 44 s on 16 vCPUs (AMD EPYC)."]}}